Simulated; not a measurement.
{"formula": "CoAsO2Cl", "space_group": "P2_1/m", "property": "effective masses", "method": {"name": "r²SCAN+U without spin–orbit coupling or phonons, as the bare bands' conductivity masses, averaged over each edge's carriers at 300 K", "program": "The DFT code and BoltzTraP2 26.3.1"}, "notes": ["A carrier's mass is the harmonic mean over directions.", "The distance to the next band is the least at one k-point, among the states within 0.1 eV of the edge.", "The masses are averaged over magnetic domains.", "The moments are held in their order, which a real crystal may have lost at 300 K. Another order, even of nearly the same energy, can halve or double a heavy mass.", "Values are capped at 50 mₑ. A heavier mass is only rough, and the interpolation's noise can make it far too light.", "These masses can depend strongly on the U, and with the same U two codes differed by a quarter in one of our tests. Real carriers in such a crystal may hop as small polarons, which are left out.", "The remaining notes are on the crystal's structure and ground state.", "In our tests on oxides, the gap in r²SCAN with a U missed measured ones by 0.5 eV on average, and was about as often too wide as too narrow.", "r²SCAN+U can choose the wrong magnetic order, or give one to a crystal that really has none."], "caution": "Some of these results are doubtful; see the notes after them.", "structure": {"cell": {"a": 5.82, "b": 3.748, "c": 6.997, "beta": 104.55}, "sites": [["Co", "2e", 0.1914, 0.25, 0.44], ["As", "2e", 0.1567, 0.25, 0.9035], ["O", "2e", 0.9628, 0.25, 0.0853], ["O", "2e", 0.9785, 0.25, 0.65], ["Cl", "2e", 0.5422, 0.25, 0.3213]], "relaxed_in": "r²SCAN+U (U = 2.3 eV on Co)", "starting_structure": "a calculated one from the Open Quantum Materials Database"}, "values": {"electron_mass_mₑ": 30, "electron_masses_by_direction_mₑ": {"at 4° from the normal to the ab plane": 18, "along b": 40, "at 4° from a": "over 50"}, "electron_density_of_states_mass_mₑ": 21, "effective_density_of_conduction_states_at_300_K_per_cm3": 2.4e+21, "distance_to_the_next_conduction_band_of_its_spin_eV": 0.0, "hole_mass_mₑ": 2.0, "hole_masses_by_direction_mₑ": {"along b": 1.5, "at 13° from [101]": 1.8, "at 2° from [10−1]": 3.7}, "hole_density_of_states_mass_mₑ": 3.1, "effective_density_of_valence_states_at_300_K_per_cm3": 1.4e+20, "distance_to_the_next_valence_band_of_its_spin_eV": 0.39}, "ground_state": {"method": "r²SCAN+U", "program": "dft", "energy_above_hull_meV_per_atom": 88, "magnetic_order": "antiferromagnetic"}, "notes_on_the_results": {"notes": ["Electrons: 17.7 mₑ at 4° from the normal to the ab plane, 39.9 along b and 51 at 4° from a, with a harmonic mean of 29.6. Their density-of-states mass, with all bands and valleys, is 20.7 mₑ. At the edge's own wavevector, the next band of its spin lies 0.09 eV higher. Among the states within 0.1 eV of the edge, that vertical distance falls to zero.", "The magnetic cell is twice as large as the crystal's primitive cell. That folds the bands, so the next band can be the same one, brought from another wavevector."], "on_the_method": {"known_error": "We have no test on magnets or on bands as narrow as its electrons', whose masses depend strongly on the functional and the U, and whose real carriers often hop as small polarons."}}, "run_times": {"this_property": ["r²SCAN+U single point with band energies, 6 runs (20 atoms, 144 k-points, spin-polarised): from 28 s (bands at 2 k-points) to 2.3 min (bands at 288 k-points) on 16 vCPUs (Intel Xeon), summing to 7.2 min.", "BoltzTraP2, band interpolation and Boltzmann transport (20 atoms, 14 bands, 605 irreducible k-points): 8 s on 4 vCPUs (Intel Xeon).", "Together these used 1.9 vCPU-hours."]}}